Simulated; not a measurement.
{"formula": "CsCeNiS3", "space_group": "Cmcm", "property": "relaxed structure and formation energy", "method": {"name": "r²SCAN+rVV10", "program": "dft", "known_error": "On compounds with a large volume per atom in our tests, it missed measured formation enthalpies by 0.06 eV per atom and volumes by 1.7% on average. Its competing phases and elements may have used any of our builds. Put on one zero, their energies agreed within 0.13 meV per atom in nine of ten, but about one magnetic run in fifty ended in another state."}, "notes": ["A learned potential took the relaxation's first steps, and DFT finished it. No distortion of lower symmetry was looked for, except any that an order of spins or orbitals brings, so the crystal may be unstable against one.", "The hull is built from a list of measured and predicted phases of these elements, in the same method. Most of those were relaxed by a learned potential and then loosely by DFT, which in a few left the potential's cell as it was.", "In our tests the cohesive energies of 22 transition metals missed by 0.4 eV per atom on average, and a compound carries its elements' errors in proportion.", "A label such as S1 counts that element's sites, in the structure's order.", "Our list of phases has no other structure of this formula, so none was compared.", "r²SCAN leaves the 4f electron of trivalent Ce at the Fermi level, which can make an insulator a metal. A partly filled 4f shell has several states in r²SCAN, and a calculation can end in one that is up to 0.1 eV per atom above the lowest.", "Its gap is called direct or indirect in the zone of the magnetic cell, which is twice as large as the crystal's primitive cell and folds its bands.", "r²SCAN's large moments can open a gap in a chalcogenide or pnictide of Fe, Co or Ni that is really a metal, as FeSe is, though a real gap may also be over twice as wide.", "r²SCAN+rVV10 can choose the wrong magnetic order, or give one to a crystal that really has none."], "caution": "Some of these results are doubtful; see the notes after them.", "structure": {"cell": {"a": 4.032, "b": 14.799, "c": 10.557}, "sites": [["Cs", "4c", 0, 0.2627, 0.25], ["Ce", "4a", 0, 0, 0], ["Ni", "4c", 0, 0.5365, 0.25], ["S", "4c", 0, 0.9582, 0.25], ["S", "8f", 0, 0.3838, 0.5654]], "relaxed_in": "r²SCAN+rVV10", "before_relaxation": {"source": "a calculated one from the Alexandria database", "space_group": "Cmcm", "cell": {"a": 4.019, "b": 15.243, "c": 10.606}, "sites": [["Cs", "4c", 0, 0.2619, 0.25], ["Ce", "4a", 0, 0, 0], ["Ni", "4c", 0, 0.5343, 0.25], ["S", "4c", 0, 0.9566, 0.25], ["S", "8f", 0, 0.3867, 0.5677]]}}, "values": {"formation_energy_eV_per_atom": -1.581, "energy_above_hull_meV_per_atom": 18, "cohesive_energy_eV_per_atom": 4.79, "band_gap_eV": 0.5, "gap_is_direct": true, "least_direct_gap_eV": 0.5, "density_g_per_cm3": 4.51, "volume_Å3_per_atom": 26.25, "magnetic_order": "antiferromagnetic", "kind_of_order_is_decided_in_this_method": false, "net_moment_μB_per_formula_unit": 0.0, "dimensions_of_bonding": 3, "is_polar": false, "nearest_neighbours_Å": {"Ni–S": 2.28, "Ce–S": 2.71, "Cs–S": 3.53}, "neighbours": {"Cs": "8 S (2 at 3.53, 4 at 3.54 and 2 at 3.78 Å) [1 more S at 4.51 Å]", "Ce": "6 S (2 at 2.71 and 4 at 2.74 Å) and 4 Ni at 3.36 Å [CeS₆ octahedron, angles 84 to 96°]", "Ni": "4 S (2 at 2.28 and 2 at 2.33 Å) and 4 Ce at 3.36 Å [NiS₄ tetrahedron, angles 105 to 120°]", "S1": "2 Ni at 2.33 Å (120° apart), 2 Ce at 2.71 Å and 2 Cs at 3.53 Å", "S2": "1 Ni at 2.28 Å, 2 Ce at 2.74 Å and 3 Cs (2 at 3.54 and 1 at 3.78 Å)"}, "shortest_distances_of_other_pairs_Å": {"Cs–Ni": 3.91}, "lowest_mixture_of_other_formulas": [{"formula": "Cs2Ni3S4", "space_group": "Fmmm", "share_of_atoms": 0.5, "formation_energy_eV_per_atom": -0.908, "structure_is_from": "the Materials Project"}, {"formula": "Ce2S3", "space_group": "Pnma", "share_of_atoms": 0.278, "formation_energy_eV_per_atom": -2.417, "structure_is_from": "the Materials Project"}, {"formula": "CsCeS2", "space_group": "P6_3/mmc", "share_of_atoms": 0.222, "formation_energy_eV_per_atom": -2.132, "structure_is_by_analogy": true}], "energy_above_that_mixture_meV_per_atom": 18}, "notes_on_the_results": {"notes": ["The lowest orders lie so close that the rougher and the final runs rank them differently, so the kind of order isn't decided.", "Through its 6 S, Ce shares edges with 2 Ce and 4 Ni, and corners with 2 Ce (Ce–S–Ce 154°). Through its 4 S, Ni shares edges with 4 Ce, and corners with 2 Ni (Ni–S–Ni 120°). That count leaves out Cs.", "The formation energy is relative to bcc Cs, fcc Ce, ferromagnetic fcc Ni and orthorhombic S₈.", "The relaxed crystal is itself among the listed phases, one from Alexandria.", "Its Ce comes out tetravalent, with no moment, which is doubtful in a compound without N, O, F or Cl: in our tests Ce was trivalent in all 30 such compounds that had a gap and a measured structure, though most of their formulas ask for that. So the real crystal, if it exists, may have moments on Ce, and then a narrower gap or none, whatever the method's usual error."]}, "run_times": {"relaxation_and_ground_state": ["The learned potential PET-OMat, first guess at the structure, which DFT may not use (12 atoms): 12 s on 4 vCPUs (AMD EPYC).", "r²SCAN+rVV10 single point, 5 runs (12 atoms, 48 k-points): from 17 s (light settings) to 38 s (spin-polarised) on 4 vCPUs (Intel Xeon), summing to 2.3 min.", "r²SCAN+rVV10 single point, 12 runs (spin-polarised): from 8 s (24 atoms, 24 k-points, light settings) to 2.3 min (48 atoms, 32 k-points, light settings) on 16 vCPUs, summing to 5.5 min.", "r²SCAN+rVV10 relaxation, 2 runs (spin-polarised, 5 steps): 16 s (12 atoms, 81 k-points) and 70 s (24 atoms, 36 k-points) on 16 vCPUs.", "r²SCAN+rVV10 single point with band energies, 3 runs (24 atoms, 72 k-points, spin-polarised): from 33 s (bands at 31 k-points) to 2.5 min (bands at 85 k-points) on 16 vCPUs, summing to 3.6 min.", "Together these used 3.0 vCPU-hours."]}}